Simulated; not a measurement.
{"formula": "Sc5RuIn4", "space_group": "P4/mmm", "property": "a calculation that gave no result", "of": {"calculation": "magnetocrystalline anisotropy", "settings": {"functional": "r2SCAN", "self-consistent": false}}, "method": {"name": "magnetocrystalline anisotropy, for the crystal as relaxed in r²SCAN", "program": "dft"}, "notes": ["The remaining notes are on the crystal's structure and ground state.", "r²SCAN can give a metal moments that are too large, or that the real one lacks, and can choose the wrong order."], "caution": "The crystal's structure or ground state is in some doubt; see the notes after the results.", "structure": {"cell": {"a": 3.25, "c": 20.067}, "sites": [["Sc", "1a", 0, 0, 0], ["Sc", "2g", 0, 0, 0.212], ["Sc", "2g", 0, 0, 0.4242], ["Ru", "1d", 0.5, 0.5, 0.5], ["In", "2h", 0.5, 0.5, 0.1059], ["In", "2h", 0.5, 0.5, 0.3159]], "relaxed_in": "r²SCAN", "starting_structure": "a calculated one from the Alexandria database"}, "ground_state": {"method": "r²SCAN", "program": "dft", "energy_above_hull_meV_per_atom": 8, "magnetic_order": "ferrimagnetic", "kind_of_order_is_decided_in_this_method": false}, "notes_on_the_results": {"notes": ["The anisotropy is not settled, since the spins' response to spin–orbit coupling could not be solved.", "The remaining notes are on the crystal's structure and ground state.", "The magnetic order is undecided, since the lowest states are too close to rank with confidence."]}, "run_times": {"this_calculation": ["r²SCAN single point with force-theorem magnetic anisotropy, stopped by an error (10 atoms, 196 k-points, spin-polarised): 32 s on 16 vCPUs (AMD EPYC)."]}}